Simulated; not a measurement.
{"material": "amorphous Si₂₈Sr₂₆Al₂₃Zr₂₃ oxynitride with 44% N", "nominal_atomic_percent": {"Al": 9.86, "N": 25.13, "O": 31.99, "Si": 12.01, "Sr": 11.15, "Zr": 9.86}, "how_its_cells_were_made": "The learned potential PET-MAD-S 1.6 cooled 6 melts of about 102 atoms (starting temperature 4100 to 4400 K) at 90 to 97 K/ps, with its pressure corrected to DFT's, to 45% of their starting temperature, and then to 300 K in a few ps. VASP, in r²SCAN+rVV10 without spin, then relaxed each glass's atoms and volume at 0 K. Springs kept the hot anions from pairing. So fast a quench leaves more disorder than a real glass has, and the composition may really crystallise or unmix.", "cell": "Number 4 of 6. One cell's values scatter about the glass's.", "atoms_in_the_cell": {"Al": 10, "N": 26, "O": 33, "Si": 13, "Sr": 11, "Zr": 10}, "structure": {"method": "A learned potential's quench, last relaxed in r²SCAN+rVV10 by our DFT code.", "cubic_cell_side_angstrom": 11.2, "positions_angstrom": {"Al": [[10.28, 7.27, 3.83], [7.94, 3.96, 6.54], [5.34, 5.35, 6.96], [10.74, 4.82, 8.27], [0.12, 7.53, 6.91], [5.64, 0.33, 8.94], [2.79, 8.78, 5.4], [7.7, 6.62, 5.31], [0.98, 5.15, 10.81], [7.64, 7.51, 11.13]], "N": [[1.35, 1.23, 0.19], [5.85, 7.56, 10.98], [2.51, 5.78, 10.15], [8.67, 7.01, 9.73], [0.59, 4.1, 1.17], [3.76, 8.1, 4.06], [11.04, 6.62, 0.08], [6.34, 5.99, 8.48], [3.79, 8.77, 1.04], [5.88, 6.74, 5.58], [10.48, 9.07, 9.95], [10.57, 6.64, 5.53], [3.57, 2.85, 5.24], [8.46, 7.83, 3.9], [4.5, 5.26, 3.69], [8.91, 4.8, 7.92], [1.92, 1.34, 6.98], [1.94, 7.82, 6.79], [8.78, 3.8, 0.51], [3.83, 7.92, 8.82], [1.77, 9.8, 8.94], [0.04, 6.6, 8.53], [1.57, 1.66, 3.24], [10.4, 5.5, 3.21], [8.32, 4.92, 5.04], [5.92, 7.48, 2.68]], "O": [[10.41, 10.58, 4.26], [10.73, 3.63, 5.15], [11.15, 3.89, 9.79], [5.51, 4.13, 10.95], [6.23, 9.88, 9.32], [6.0, 0.76, 7.27], [7.66, 0.29, 5.24], [9.12, 1.18, 0.57], [1.77, 10.06, 4.61], [0.92, 10.54, 2.11], [3.39, 0.32, 1.75], [3.45, 5.25, 6.18], [11.07, 0.35, 8.8], [8.47, 10.96, 7.68], [1.94, 4.62, 4.0], [8.02, 6.45, 1.44], [8.3, 2.23, 6.87], [6.17, 3.84, 6.57], [8.15, 7.35, 6.97], [4.23, 6.05, 1.08], [1.19, 4.38, 7.53], [0.3, 8.35, 3.15], [8.02, 8.83, 1.2], [9.97, 2.44, 2.48], [3.17, 2.41, 9.13], [4.3, 0.12, 4.45], [10.86, 9.27, 7.24], [6.14, 10.48, 2.47], [7.25, 2.27, 2.38], [6.45, 1.34, 10.06], [3.63, 9.7, 6.74], [4.01, 11.17, 9.61], [4.08, 4.81, 8.32]], "Si": [[4.93, 7.5, 1.23], [10.36, 7.36, 9.84], [7.57, 0.76, 6.8], [0.06, 9.9, 8.71], [10.0, 5.09, 4.9], [7.6, 7.79, 2.45], [8.6, 2.47, 1.52], [3.42, 4.49, 4.7], [0.5, 9.93, 3.58], [2.76, 8.9, 7.9], [1.81, 0.75, 1.78], [4.97, 6.87, 4.14], [8.01, 6.29, 8.29]], "Sr": [[8.44, 10.7, 10.15], [7.35, 3.47, 9.57], [2.26, 6.41, 2.49], [5.86, 8.56, 7.27], [4.39, 1.98, 0.06], [1.21, 8.88, 0.32], [10.61, 1.32, 6.43], [6.28, 4.7, 2.0], [5.9, 2.03, 4.64], [8.37, 11.04, 2.81], [8.96, 9.42, 5.88]], "Zr": [[4.54, 9.18, 10.28], [2.65, 1.03, 4.99], [4.71, 5.74, 10.12], [2.9, 3.23, 7.29], [2.34, 6.1, 8.15], [0.47, 3.43, 3.23], [4.4, 9.99, 2.84], [10.93, 2.51, 0.12], [2.03, 0.76, 9.05], [9.87, 5.37, 1.25]]}}, "density": {"method": "The volume that VASP's r²SCAN+rVV10 gave after the learned potential's quench.", "known_error": "It was 4% from the measured density (root mean square) in 45 oxide glasses and dense films.", "g_per_cm3": 4.02}, "thermal_conductivity": {"method": "Calculated by the harmonic theory of Allen and Feldman, in r²SCAN+rVV10 without spin, by our plane-wave PAW DFT code. That relaxed the cell's atoms again at its volume, to 0.003 eV/Å, and found its force constants by perturbation theory, at 500 eV and Γ. They were interpolated to 4×4×4 wavevectors, with the long-ranged forces of the Born charges. A mode's diffusivity sums its couplings to the others by the heat flux, and we gave that sum's delta function a Gaussian's standard deviation of 1.3 meV, which is four spacings of the lower half of the modes. The modes have Bose–Einstein statistics, and the structure is frozen at every temperature. Anharmonicity, the long free paths of sound waves, any electrons' heat and a film's interfaces are left out.", "known_error": "It usually reads low, and it failed its check on films. For about 55 bulk oxide glasses at room temperature, it gave a median 0.8 of the measured value, and 0.65 to 1.1 for eight in ten. About a quarter of those were measured as diffusivities, which we multiplied by our own heat capacities. For 19 oxide and nitride films the median was 0.8 too, but that range was 0.5 to 1.6, and it predicted the changes between one laboratory's films no better than assuming none. In–Zn and In–Ga–Zn oxides read 0.45 to 0.75, and no oxide of Hf or Zr could be checked. Other temperatures are nearly unchecked, and the cold values can be much lower still, as Si₃N₄'s was at 100 K.", "at_300_k_w_per_m_k": 0.717, "along_x_y_and_z_at_300_k_w_per_m_k": [0.738, 0.681, 0.732], "by_temperature_w_per_m_k": {"100 K": 0.367, "150 K": 0.5, "200 K": 0.595, "250 K": 0.665, "300 K": 0.717, "400 K": 0.786, "500 K": 0.826, "600 K": 0.852}}, "dielectric_response": {"method": "Perturbation theory in r²SCAN+rVV10 by our DFT code, on a shifted 2×2×2 mesh, with the ions' part from the harmonic modes at Γ. One soft mode can dominate that part in a cell.", "known_error": "These weren't themselves checked against measurements. In 356 oxide cells both constants were a median 2% above those of a method in VASP, whose static constant erred by about 25% against measured oxides. That one was 1.6 to 1.8 times too high for five of nine films with much La or Zr, and only 0.4 to 0.6 of the four highest measured constants, those of Nb₂O₅, SrTa₂O₆, LaLuO₃ and a bismuth borate.", "electronic_dielectric_constant": 3.92, "static_dielectric_constant": 12.4, "mean_born_charges_e": {"Al": 2.63, "N": -2.58, "O": -2.13, "Si": 3.05, "Sr": 2.57, "Zr": 4.33}}, "run_times": ["r²SCAN+rVV10 relaxation, perturbation theory with a field and Allen–Feldman sums in our DFT code (103 atoms): 549 s on 16 vCPUs (AMD EPYC)."]}